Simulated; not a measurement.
{"formula": "PdCu3Au7", "space_group": "P3m1", "property": "electric field gradients and quadrupole couplings", "method": {"name": "r²SCAN", "program": "dft", "known_error": "These runs use's own PAW data, which differ from the ground state's."}, "notes": ["The gradients are for atoms at rest. Vzz is the tensor's principal value of largest size. A coupling is the size of eQVzz/h, for the isotope's tabulated quadrupole moment Q (Stone, IAEA, INDC(NDS)-0833, 2021). A site's number counts its element's sites in the structure's order.", "Spin–orbit coupling is left out, which can move the gradients at and beside Au. In our tests it moved some heavy elements' by next to nothing, and Bi's in Bi₂Se₃ by over half."], "caution": "Some of these results are doubtful; see the notes after them.", "structure": {"cell": {"a": 5.661, "c": 6.599}, "sites": [["Pd", "1a", 0, 0, 0], ["Cu", "3d", 0.156, 0.844, 0.3172], ["Au", "1b", "1/3", "2/3", 0.6156], ["Au", "3d", 0.5012, 0.4988, 0.0152], ["Au", "3d", 0.8317, 0.1683, 0.6356]], "relaxed_in": "r²SCAN", "starting_structure": "a calculated one from the Alexandria database"}, "values": {"sites": {"Pd": {"Vzz_1e21_V_per_m2": null}, "Cu": {"Vzz_1e21_V_per_m2": -3.11, "asymmetry": 0.41, "isotope": "63Cu", "quadrupole_coupling_size_MHz": 16.6, "highest_NQR_line_MHz": 8.5}, "Au1": {"Vzz_1e21_V_per_m2": 12.6, "asymmetry": 0.0, "Vzz_axis": "along c", "isotope": "197Au", "quadrupole_coupling_size_MHz": 167, "highest_NQR_line_MHz": 83.3}, "Au2": {"Vzz_1e21_V_per_m2": 13.6, "asymmetry": 0.46, "Vzz_axis": "at 49° to its shortest bond (to Cu)", "isotope": "197Au", "quadrupole_coupling_size_MHz": 180, "highest_NQR_line_MHz": 93.2}, "Au3": {"Vzz_1e21_V_per_m2": 9.69, "asymmetry": 0.22, "Vzz_axis": "at 46° to its shortest bond (to Cu)", "isotope": "197Au", "quadrupole_coupling_size_MHz": 128, "highest_NQR_line_MHz": 64.6}}}, "ground_state": {"method": "r²SCAN", "program": "dft", "energy_above_hull_meV_per_atom": 78, "magnetic_order": "none"}, "notes_on_the_results": {"notes": ["In 10²¹ V/m², Vzz comes out as +1.53 (asymmetry 0.00) at Pd. That isn't given as a value, since it changes much with the k-points.", "At Au2, a coarser mesh of k-points changes the gradient by 6%.", "At Au3, a coarser mesh of k-points changes the gradient by 6%.", "By Löwdin's projections in the DFT code, Au1's d orbitals hold 9.76 electrons, and dxy + dx²−y² − (dxz + dyz)/2 − dz² is −0.03, with z along the axis of Vzz; Au2's d orbitals hold 9.76 electrons, and dxy + dx²−y² − (dxz + dyz)/2 − dz² is −0.04, with z along the axis of Vzz; Au3's d orbitals hold 9.76 electrons, and dxy + dx²−y² − (dxz + dyz)/2 − dz² is −0.03, with z along the axis of Vzz. These counts move charge from anions to cations, so they compare only between sites with like neighbours, and to about 0.03 electron. A positive imbalance makes Vzz more positive, but uneven p orbitals, which aren't counted, often outweigh it.", "The gradient at Au1, Au2 and Au3 is less sure than the known error says. Those of linear gold(I) were 11 to 38% too small, and those of square-planar gold(III) up to 1.9 mm/s off, most of all where the measured one is near zero.", "At Cu, a coarser mesh of k-points may change the gradient by up to a quarter, or by 0.04 × 10²¹ V/m² where it is small."]}, "run_times": {"this_property": ["r²SCAN single point with electric field gradients (11 atoms, 1,152 k-points): 2.3 min on 4 vCPUs (Intel Xeon).", "r²SCAN single point with electric field gradients on a coarser k-mesh as a check (11 atoms, 486 k-points): 24 s on 4 vCPUs (Intel Xeon).", "r²SCAN single point (11 atoms, 486 k-points): 91 s on 4 vCPUs (Intel Xeon).", "Together these used 17 vCPU-minutes."]}}